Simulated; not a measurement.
{"formula": "Pd8InAl2", "space_group": "C2/m", "property": "relaxed structure and formation energy", "method": {"name": "r²SCAN", "program": "dft", "known_error": "On alloys and other crystals with few anions or none in our tests, it missed measured formation enthalpies by 0.05 eV per atom and volumes by 1.5% on average. Its competing phases and elements may have used any of our builds. Put on one zero, their energies agreed within 0.13 meV per atom in nine of ten, but about one magnetic run in fifty ended in another state."}, "notes": ["A learned potential took the relaxation's first steps, and DFT finished it. No distortion of lower symmetry was looked for, except any that an order of spins or orbitals brings, so the crystal may be unstable against one.", "The hull is built from a list of measured and predicted phases of these elements, in the same method. Most of those were relaxed by a learned potential and then loosely by DFT, which in a few left the potential's cell as it was.", "In our tests the cohesive energies of 22 transition metals missed by 0.4 eV per atom on average, and a compound carries its elements' errors in proportion.", "The states at the Fermi level are averaged over about 0.1 eV.", "A label such as Pd1 counts that element's sites, in the structure's order.", "The formation energy is relative to fcc Pd (ferromagnetic in r²SCAN, unlike the real metal; the moments lower that metal by about 10 meV per Pd atom), tetragonal In and fcc Al.", "Our list of phases has no other structure of this formula, so none was compared."], "structure": {"cell": {"a": 13.724, "b": 4.072, "c": 6.291, "beta": 109.26}, "sites": [["Pd", "4i", 0.1056, 0, 0.4734], ["Pd", "4i", 0.1796, 0, 0.931], ["Pd", "4i", 0.3421, 0, 0.7719], ["Pd", "4i", 0.4583, 0, 0.2713], ["In", "2a", 0, 0, 0], ["Al", "4i", 0.283, 0, 0.3406]], "relaxed_in": "r²SCAN", "before_relaxation": {"source": "a calculated one from the Alexandria database", "space_group": "C2/m", "cell": {"a": 13.857, "b": 4.109, "c": 6.377, "beta": 109.69}, "sites": [["Pd", "4i", 0.1054, 0, 0.4743], ["Pd", "4i", 0.1794, 0, 0.932], ["Pd", "4i", 0.3404, 0, 0.7682], ["Pd", "4i", 0.459, 0, 0.2709], ["In", "2a", 0, 0, 0], ["Al", "4i", 0.2846, 0, 0.3386]]}}, "values": {"formation_energy_eV_per_atom": -0.618, "energy_above_hull_meV_per_atom": 29, "cohesive_energy_eV_per_atom": 4.47, "band_gap_eV": 0.0, "states_at_fermi_level_per_eV_per_atom": 0.35, "unenhanced_sommerfeld_coefficient_mJ_per_K2_per_mol_of_atoms": 0.83, "density_g_per_cm3": 10.21, "volume_Å3_per_atom": 15.09, "magnetic_order": "none", "dimensions_of_bonding": 3, "is_polar": false, "nearest_neighbours_Å": {"Pd–Al": 2.5, "Pd–In": 2.64}, "neighbours": {"Pd1": "3 Al (2 at 2.58 and 1 at 2.82 Å), 8 Pd at 2.72 to 3.02 Å and 1 In at 2.85 Å", "Pd2": "3 Al (1 at 2.50 and 2 at 2.81 Å), 1 In at 2.64 Å and 8 Pd at 2.72 to 2.85 Å [cuboctahedron]", "Pd3": "3 Al (1 at 2.56 and 2 at 2.61 Å), 7 Pd at 2.73 to 3.02 Å and 2 In at 2.98 Å", "Pd4": "1 Al at 2.58 Å, 9 Pd at 2.72 to 3.02 Å and 2 In at 2.83 Å [cuboctahedron]", "In": "12 Pd at 2.64 to 2.98 Å [cuboctahedron]", "Al": "10 Pd at 2.50 to 2.82 Å"}, "shortest_distances_of_other_pairs_Å": {"Al–Al": 3.19, "In–Al": 3.77}, "lowest_mixture_of_other_formulas": [{"formula": "Pd5Al2", "space_group": "Pnma", "share_of_atoms": 0.636, "formation_energy_eV_per_atom": -0.731, "structure_is_by_analogy": true}, {"formula": "Pd3In", "space_group": "I4/mmm", "share_of_atoms": 0.364, "formation_energy_eV_per_atom": -0.503, "structure_is_from": "the Materials Project"}], "energy_above_that_mixture_meV_per_atom": 29}, "notes_on_the_results": {"notes": ["The relaxed crystal is itself among the listed phases, one from Alexandria.", "No lower state came from starting with parallel spins."]}, "run_times": {"relaxation_and_ground_state": ["The learned potential PET-MAD, first guess at the structure, which DFT may not use (11 atoms): 10 s on 4 vCPUs (Intel Xeon).", "r²SCAN single point, 2 runs (11 atoms): 17 s (200 k-points, light settings) and 19 s (72 k-points, spin-polarised) on 4 vCPUs (AMD EPYC).", "r²SCAN single point, 3 runs (11 atoms): from 8 s (200 k-points, spin-polarised, light settings) to 11 s (560 k-points) on 16 vCPUs (AMD EPYC), summing to 29 s.", "r²SCAN relaxation (11 atoms, 243 k-points, 5 steps): 11 s on 16 vCPUs (AMD EPYC).", "r²SCAN single point with band energies (11 atoms, 300 k-points, bands at 348 k-points): 20 s on 16 vCPUs (AMD EPYC).", "Together these used 19 vCPU-minutes."]}}